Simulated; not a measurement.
{"formula": "KBe2(BO3)F2", "space_group": "R32", "property": "lattice thermal conductivity", "of": {"temperature_K": 600}, "method": {"name": "the phonons' Boltzmann equation with three-phonon, four-phonon and isotope scattering, and wave-like tunnelling between branches, on forces from r²SCAN", "program": "The DFT code, phono3py 4.13 and FourPhonon 1.3, with our own scripts for the force constants", "known_error": "In our tests near 300 K, some in PBEsol, crystals that were too anharmonic for this method or had imaginary modes came out at 0.3 to 4 times the measured value."}, "notes": ["Wavevectors q are in the reciprocal axes of the conventional cell.", "The remaining notes are on the crystal's structure and ground state.", "The gap in r²SCAN is typically 20 to 30% too narrow, by our tests."], "caution": "Some of these results are doubtful; see the notes after them.", "structure": {"cell": {"a": 4.425, "c": 18.535}, "sites": [["K", "3a", 0, 0, 0], ["Be", "6c", 0, 0, 0.1976], ["B", "3b", 0, 0, 0.5], ["O", "9e", 0.6906, 0, 0.5], ["F", "6c", 0, 0, 0.2797]], "relaxed_in": "r²SCAN", "starting_structure": "a measured one from the Crystallography Open Database"}, "values": {"conductivity_W_per_m_K": null}, "ground_state": {"method": "r²SCAN", "program": "dft", "energy_above_hull_meV_per_atom": 0, "magnetic_order": "none"}, "notes_on_the_results": {"notes": ["The conductivity isn't settled, since at 600 K the calculated widths of its phonons are on average 11.3% of their frequencies, and we trust this perturbation theory only up to 8%. Without four-phonon scattering, whose calculated rates are unsure once they are so high, the mean width would be 5.8%. The fitted force constants give no imaginary phonon.", "The solution itself came to 2.07 W/(m K), as a mean over directions. That and the figures below may be far off, and count as no values. In our tests, crystals that were too anharmonic mostly came out at 0.4 to 0.9 times their measured conductivities, but CuI at 4 times. The force constants were fitted to the forces in 158 randomly displaced supercells, with Born charges found by perturbation theory with r²SCAN.", "By direction, the solution came to 2.71 W/(m K) in the plane of a and b, and 0.77 along c.", "The heat capacity is 3.00 MJ/(m³ K). In displacements as large as classical thermal motion's, the cubic forces are 19% of the harmonic ones. The strongest bonds set that figure, which says little of a loosely held atom. Over all the modes, most of which carry little heat, the phonons' widths are on average 11.3% of their frequencies, and would be 5.8% without four-phonon scattering. Four-phonon collisions make 33% of the scattering of those that carry the heat.", "Half of the heat is carried by phonons below 428 cm⁻¹, and nine tenths below 626, in a spectrum that reaches 1421 and whose widest gap runs from 1070 to 1311. Half is carried by free paths of over 1.7 nm, in modes that hold 6.5% of the heat capacity. Half is carried by phonons that are faster than 3.8 km/s, and half by those that live longer than 0.44 ps. These medians follow whichever modes still carry the heat, so more scattering can raise them. Those figures are of the mean over directions. In the worst one, half of the heat is carried by modes that hold 0.89% of the heat capacity, and the carriers' velocities have a median component that way of 1.7 km/s, and their lifetimes a median of 0.55 ps. In the best, those are 3.8%, 3.3 km/s and 0.44 ps.", "By frequency, in steps of 100 cm⁻¹ from zero, the shares of the heat are 18, 10, 7, 13, 13, 26, 6, 1 and 3%, with 3% above 900. By branch, counted from the lowest at each wavevector, the first 6 carry 8, 5, 5, 1, 2 and 1%, and the other 21 together 77%.", "These are the 8 modes with the largest shares of the heat on this mesh of 1,089 wavevectors, each with its number of equivalent wavevectors, its frequency, speed and lifetime, and their joint share: branch 3 at q = (0, 0, 1/3), ×2, 21 cm⁻¹, 3.4 km/s, 12 ps, 1.1%; branch 1 at q = (1/11, 0, 0), ×6, 23 cm⁻¹, 2.9 km/s, 3.3 ps, 0.8%; branch 2 at q = (1/11, 0, 0), ×6, 42 cm⁻¹, 4.1 km/s, 1.6 ps, 0.8%; branch 16 at q = (2/11, 1/11, 0), ×12, 594 cm⁻¹, 5.0 km/s, 0.74 ps, 0.5%; branch 16 at q = (2/11, 1/11, 1/3), ×12, 594 cm⁻¹, 4.9 km/s, 0.73 ps, 0.5%; branch 16 at q = (1/11, 2/11, 1/3), ×12, 593 cm⁻¹, 4.9 km/s, 0.73 ps, 0.5%; branch 16 at q = (2/11, 1/11, 4/3), ×12, 592 cm⁻¹, 5.0 km/s, 0.69 ps, 0.5%; branch 16 at q = (2/11, 1/11, 1), ×12, 592 cm⁻¹, 5.0 km/s, 0.69 ps, 0.5%. The modes nearest Γ also stand for the longer waves that the mesh misses, so their shares, and those of the lowest frequencies, depend on the mesh. The four-phonon rates are sampled at random, so the lifetime and share of a mode that is scattered mostly that way can be far off.", "It would be 45% higher without four-phonon scattering, 1% higher with one isotope of each element, and 1% lower by relaxation times, which treat every collision as resisting the flow. Tunnelling between modes gives 31% of it, or 0.65 W/(m K), which is left out of the shares of the heat above. In grains of 100 nm, whose walls scatter every phonon, it is 2.03 W/(m K), or 98% as much. Of the heat in those grains, tunnelling aside, half is carried below 430 cm⁻¹ and nine tenths below 627, and the lowest three branches carry 18%. With the bulk crystal's tunnelling, the conductivity within such a grain is 2.68 W/(m K) along a, 2.68 along b and 0.75 along c. Tunnelling isn't calculated again for the mean values without four-phonon scattering, with one isotope of each element and in grains, but is held at 0.65 W/(m K).", "By the fitted force constants, the lowest optical mode at Γ is 82 cm⁻¹, moving the atoms mostly perpendicular to c, with 44% of its kinetic energy on O, 29% on K and 17% on F; and the lowest mode of the waves that double the cell, at q = (0, 1/2, 1), is 51 cm⁻¹, with 37% of its kinetic energy on F, 37% on K and 20% on O.", "At 600 K its phonons are strongly damped. Heat then also shifts their frequencies, which is left out, and can change the value by a third or more.", "A separate calculation of its harmonic spectrum, by frozen waves, found no imaginary mode at its own wavevectors."]}, "run_times": {"this_property": ["Drawing of randomly displaced supercells: 2 s on 4 vCPUs (Intel Xeon).", "r²SCAN single point, 160 runs: from 6 s (27 atoms, 6 k-points) to 19 s (45 atoms, 9 k-points) on 4 vCPUs (AMD EPYC), summing to 31 min.", "r²SCAN single point, 2 runs (45 atoms, 12 k-points): 9 to 10 s each on 16 vCPUs (AMD EPYC).", "r²SCAN DFPT permittivity and Born charges with their ground state (9 atoms, 108 k-points, further k-points of its own for the field's response): 11 s on 4 vCPUs (AMD EPYC).", "phono3py and FourPhonon, phonon Boltzmann transport with three-phonon scattering and randomly sampled four-phonon processes, after a fit of force constants to given forces (9 atoms, 1,089 three-phonon q-points): 4.4 min on 16 vCPUs (AMD EPYC).", "Together these used 3.3 vCPU-hours."]}}